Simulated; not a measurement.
{"material": "amorphous SiO₂/largely crystalline HfO₂ with an oxide layer of 50% Lu and 50% Sr", "family": "dipole layers between amorphous silica and largely crystalline hafnia", "design": {"dopant": "Sr", "codopant": "Lu", "share": 50}, "added_cations_1e14_per_cm2": {"Lu": 3.63, "Sr": 3.63}, "method": "Learned potentials made this structure. NEP89 quenched the two films, and PET-MAD relaxed them, and then, with every mass set to 25 u, melted the middle of the stack at 5000 K, held it at 3200 K for 4.5 ps, cooled it to 1400 K in 9 ps and then to 100 K, and relaxed it. r²SCAN at 500 eV (PAW, Γ point, dipole correction) then relaxed it for up to 12 steps, towards 0.12 eV/Å. Atoms tagged 0 stayed where the potentials put them, and those tagged 2 moved as one body. The undoped stacks' and crystalline oxides' values were calculated beforehand in the DFT code, with the same PAW files. A threshold shift is the vacuum step of a blank, which is the same stack with a layer of HfO₂, less this stack's.", "check_against_measurements": "This method missed its check: for six elements, differences between mean shifts were 0.32 V off, where 0.25 was allowed and predicting no change gives 0.44. That supports a large change's direction, and not its size. The other quantities are unchecked. No measured shift was compared for Lu. Measured with Sr alone, in other stacks: the most negative of five caps of unknown dose (Kirsch et al., Applied Physics Letters, 2008), whose shifts were 0.25 to 0.6 V in size (Sivasubramani et al., VLSI Symposium 2007).", "limits": "There is no silicon channel, gate metal or fixed charge, and the layer was put at the interface by hand. The potentials have no explicit long-range electrostatics. PET-MAD's energies favour large dipoles more than r²SCAN's do, so it probably exaggerates differences between layers. The slab's free faces can set its gap. The melt's height is fixed by an assumed volume for each oxide, which the added thickness mostly repeats.", "note": "This is one small glass. Its step scatters from glass to glass by 0.6 to 1.2 V, depending on the layer, so only the mean of many is a prediction. A state's shares are as the DFT code divides it among the atoms, and another division would give other shares.", "zero_of_the_shifts": "The blank only adds HfO₂ to HfO₂, which should shift nothing, yet its vacuum step lies 0.26 ± 0.05 V from that of the stack with no layer, for an unknown cause. So the zero of these shifts is unsure by about that much, and those from the blank were mostly more negative than the measured ones.", "threshold_shift_of_all_cells_V": {"mean": -0.801, "standard_error": 0.08, "cells": 128, "mean_from_the_stack_with_no_layer": -0.537}, "r2SCAN": {"vacuum_step_hafnia_less_silica_eV": -1.054, "slab_gap_eV": 3.515, "highest_filled_state_shares": {"Si": 0.04, "O": 0.94, "Hf": 0.0, "Lu": 0.0, "Sr": 0.02}, "lowest_empty_state_shares": {"Si": 0.04, "O": 0.59, "Hf": 0.03, "Lu": 0.25, "Sr": 0.1}, "threshold_shift_V": -0.562, "largest_force_left_eV_per_angstrom": 0.119, "dopants": {"Lu": {"effective_coordination_number": 5.14, "oxygen_bond_angstrom": 2.197, "share_of_its_oxygens_on_Si": 0.33, "share_of_its_oxygens_on_Hf": 0.67}, "Sr": {"effective_coordination_number": 3.96, "oxygen_bond_angstrom": 2.432, "share_of_its_oxygens_on_Si": 0.6, "share_of_its_oxygens_on_Hf": 0.47}}, "Si_O_Si_bridges": 42, "oxygens_on_one_Si": 12, "O_O_bonds": 0}, "structure_from_the_learned_potentials": {"cell_angstrom": [10.5, 10.5, 29.0], "elements": "Si O Si O O O O O O Si O O O O Si Si O Si O Si O O O O Si O Si Si O O Si O O Si Si Si O O O Si O Si O O O Si Si Si Si O O O O O O O O O O O Si Si O O Si O O Si O O O O Hf O O O O O O O O O O O Hf Hf Hf O Hf O O O O O Hf Hf O O Hf O Hf O O O Hf O O O O Hf Hf O O Hf O O O O Hf Hf O O Hf Hf O O Hf O O Hf O O O Hf Hf O O O Hf O Hf O Hf O O O Lu O Sr Sr O Lu Lu Sr Lu O O O O O Sr O", "tags": "111010101100101011100001100001100000100110101101111001101110001000011100111121222112111212221112212122221211222122212111211211122111122112212222111111111111111111", "positions_angstrom": [[6.204, 8.078, 11.885], [9.237, 10.122, 12.222], [2.441, 8.942, 11.559], [9.895, 1.526, 6.165], [6.012, 3.037, 12.37], [2.95, 8.216, 5.443], [3.382, 8.981, 12.831], [3.954, 6.67, 8.867], [10.133, 1.003, 10.135], [8.837, 0.634, 11.03], [7.539, 0.433, 5.396], [5.524, 9.154, 5.368], [1.613, 7.478, 11.608], [8.316, 4.594, 7.808], [6.606, 3.162, 16.071], [4.426, 3.384, 8.69], [3.983, 1.369, 12.399], [7.228, 4.466, 8.962], [1.751, 2.346, 10.492], [0.412, 2.685, 6.708], [1.203, 8.597, 7.354], [1.874, 0.763, 8.332], [1.94, 2.366, 6.291], [7.46, 5.803, 9.837], [8.266, 6.023, 11.232], [10.326, 4.081, 6.143], [7.068, 9.426, 5.838], [8.041, 10.284, 8.437], [0.317, 2.795, 8.336], [5.517, 8.197, 10.291], [0.068, 10.142, 13.097], [9.375, 7.399, 7.388], [2.1, 6.208, 6.937], [9.219, 7.242, 5.771], [4.06, 9.236, 6.097], [2.875, 1.327, 7.142], [0.519, 1.068, 13.822], [3.12, 4.274, 8.362], [8.546, 5.795, 5.446], [7.447, 3.245, 11.628], [6.347, 9.484, 12.583], [1.636, 7.568, 6.164], [0.13, 9.001, 14.207], [5.764, 4.244, 8.337], [7.432, 3.247, 10.012], [4.48, 2.829, 11.85], [8.265, 1.59, 6.273], [4.297, 8.248, 9.202], [0.596, 6.86, 10.48], [3.308, 3.764, 12.49], [7.782, 10.39, 10.03], [0.289, 7.352, 5.238], [3.415, 0.221, 6.098], [9.898, 6.026, 11.131], [3.07, 8.992, 10.058], [9.588, 9.929, 8.102], [9.298, 6.054, 18.031], [4.552, 2.984, 10.245], [8.34, 1.924, 11.915], [7.849, 1.303, 7.852], [10.303, 8.498, 8.151], [2.657, 5.803, 8.412], [1.468, 5.928, 9.506], [7.112, 9.356, 7.47], [8.732, 4.411, 6.264], [4.313, 8.902, 7.648], [8.168, 8.371, 5.236], [0.901, 1.674, 9.336], [1.328, 10.124, 11.943], [10.484, 8.127, 9.7], [4.19, 2.051, 7.788], [7.878, 3.098, 5.772], [4.28, 9.937, 17.916], [4.281, 6.26, 20.208], [5.742, 8.416, 18.264], [2.489, 7.369, 14.735], [0.787, 4.173, 23.763], [5.978, 5.459, 18.219], [4.288, 4.174, 23.763], [0.788, 9.422, 23.763], [9.54, 1.764, 21.754], [2.486, 0.44, 18.033], [9.572, 8.679, 18.131], [7.788, 9.421, 23.762], [7.572, 9.48, 18.142], [2.506, 6.975, 16.637], [6.088, 6.917, 19.61], [4.289, 9.422, 23.763], [2.435, 7.043, 19.756], [6.039, 9.739, 21.943], [6.037, 1.766, 21.754], [9.539, 9.739, 21.942], [0.733, 3.171, 19.711], [7.808, 8.54, 16.322], [0.744, 4.586, 18.215], [2.537, 8.272, 23.334], [4.285, 6.982, 23.701], [4.095, 9.812, 15.919], [9.539, 3.022, 23.336], [0.702, 0.596, 20.101], [4.289, 5.607, 22.233], [7.79, 4.172, 23.764], [7.791, 6.98, 23.704], [4.29, 1.732, 23.71], [9.504, 7.256, 19.657], [2.538, 4.491, 21.945], [7.722, 8.274, 19.766], [4.43, 0.527, 19.957], [9.539, 4.486, 21.941], [6.039, 3.022, 23.336], [9.539, 8.271, 23.334], [0.842, 8.362, 19.806], [0.788, 6.98, 23.707], [4.29, 0.36, 22.238], [2.533, 7.018, 21.749], [0.781, 5.993, 16.506], [0.789, 1.731, 23.709], [2.62, 5.65, 18.321], [7.847, 4.542, 18.309], [0.776, 9.889, 18.432], [2.54, 1.769, 21.755], [7.86, 3.129, 19.833], [9.569, 1.977, 19.554], [2.538, 3.024, 23.338], [7.415, 4.602, 16.062], [7.291, 2.024, 15.173], [4.126, 4.264, 17.499], [6.04, 4.489, 21.945], [6.039, 7.015, 21.751], [6.157, 1.813, 19.474], [7.816, 5.793, 20.093], [0.698, 5.832, 20.004], [7.831, 0.534, 19.926], [7.79, 0.357, 22.236], [0.788, 5.609, 22.233], [4.986, 3.28, 15.94], [9.587, 3.422, 17.78], [7.788, 1.73, 23.705], [0.79, 0.359, 22.236], [3.118, 8.239, 18.298], [7.791, 5.606, 22.234], [9.542, 7.014, 21.751], [6.038, 8.272, 23.333], [2.54, 9.743, 21.946], [6.095, 0.419, 17.884], [5.509, 6.949, 12.844], [9.871, 7.747, 16.222], [6.805, 2.828, 17.683], [5.657, 0.496, 14.089], [3.364, 6.152, 12.963], [4.122, 5.885, 16.195], [1.979, 1.969, 12.417], [2.599, 2.014, 19.518], [9.581, 1.95, 15.821], [2.368, 9.367, 14.728], [8.01, 4.676, 12.152], [4.51, 3.095, 19.152], [2.265, 3.365, 17.513], [9.763, 0.71, 17.89], [1.218, 8.813, 16.628], [6.217, 6.797, 15.385], [7.752, 7.437, 11.743]]}, "structure_after_r2SCAN": {"cell_angstrom": [10.5, 10.5, 29.0], "elements": "Si O Si O O O O O O Si O O O O Si Si O Si O Si O O O O Si O Si Si O O Si O O Si Si Si O O O Si O Si O O O Si Si Si Si O O O O O O O O O O O Si Si O O Si O O Si O O O O Hf O O O O O O O O O O O Hf Hf Hf O Hf O O O O O Hf Hf O O Hf O Hf O O O Hf O O O O Hf Hf O O Hf O O O O Hf Hf O O Hf Hf O O Hf O O Hf O O O Hf Hf O O O Hf O Hf O Hf O O O Lu O Sr Sr O Lu Lu Sr Lu O O O O O Sr O", "tags": "111010101100101011100001100001100000100110101101111001101110001000011100111121222112111212221112212122221211222122212111211211122111122112212222111111111111111111", "positions_angstrom": [[6.332, 8.065, 11.769], [9.346, 10.071, 12.231], [2.516, 8.887, 11.465], [9.895, 1.526, 6.165], [6.085, 2.962, 12.349], [2.95, 8.216, 5.443], [3.53, 8.887, 12.667], [3.954, 6.67, 8.867], [10.197, 0.954, 10.135], [8.913, 0.578, 11.04], [7.539, 0.433, 5.396], [5.524, 9.154, 5.368], [1.673, 7.437, 11.54], [8.316, 4.594, 7.808], [6.953, 2.874, 15.817], [4.426, 3.384, 8.69], [4.061, 1.261, 12.298], [7.232, 4.434, 8.961], [1.781, 2.358, 10.491], [0.412, 2.685, 6.708], [1.203, 8.597, 7.354], [1.874, 0.763, 8.332], [1.94, 2.366, 6.291], [7.456, 5.763, 9.847], [8.317, 5.982, 11.204], [10.326, 4.081, 6.143], [7.068, 9.426, 5.838], [8.041, 10.284, 8.437], [0.317, 2.795, 8.336], [5.603, 8.175, 10.2], [0.218, 9.986, 13.04], [9.375, 7.399, 7.388], [2.1, 6.208, 6.937], [9.219, 7.242, 5.771], [4.06, 9.236, 6.097], [2.875, 1.327, 7.142], [0.711, 0.862, 13.819], [3.12, 4.274, 8.362], [8.546, 5.795, 5.446], [7.52, 3.193, 11.613], [6.474, 9.477, 12.431], [1.636, 7.568, 6.164], [0.336, 8.778, 14.068], [5.764, 4.244, 8.337], [7.464, 3.213, 9.997], [4.558, 2.738, 11.827], [8.265, 1.59, 6.273], [4.348, 8.236, 9.164], [0.61, 6.834, 10.457], [3.405, 3.654, 12.516], [7.832, 10.372, 10.036], [0.289, 7.352, 5.238], [3.415, 0.221, 6.098], [9.95, 5.951, 11.113], [3.117, 8.978, 9.973], [9.588, 9.929, 8.102], [9.666, 5.746, 17.766], [4.591, 2.989, 10.237], [8.438, 1.893, 11.889], [7.849, 1.303, 7.852], [10.303, 8.498, 8.151], [2.657, 5.803, 8.412], [1.457, 5.893, 9.478], [7.112, 9.356, 7.47], [8.732, 4.411, 6.264], [4.313, 8.902, 7.648], [8.168, 8.371, 5.236], [0.924, 1.682, 9.339], [1.414, 10.052, 11.842], [10.482, 8.101, 9.694], [4.19, 2.051, 7.788], [7.878, 3.098, 5.772], [4.655, 9.608, 17.708], [4.666, 5.894, 19.95], [6.105, 8.085, 18.064], [2.8, 7.165, 14.507], [1.185, 3.821, 23.508], [6.347, 5.11, 17.974], [4.687, 3.822, 23.508], [1.186, 9.071, 23.509], [9.938, 1.412, 21.499], [2.854, 0.104, 17.803], [9.931, 8.372, 17.92], [8.187, 9.07, 23.508], [7.935, 9.128, 17.936], [2.883, 6.667, 16.379], [6.472, 6.563, 19.369], [4.688, 9.07, 23.508], [2.822, 6.706, 19.505], [6.437, 9.388, 21.689], [6.435, 1.414, 21.499], [9.938, 9.387, 21.688], [1.132, 2.839, 19.475], [8.161, 8.157, 16.128], [1.15, 4.247, 17.974], [2.936, 7.92, 23.079], [4.683, 6.63, 23.446], [4.418, 9.546, 15.715], [9.938, 2.67, 23.081], [1.093, 0.263, 19.869], [4.687, 5.255, 21.978], [8.189, 3.821, 23.509], [8.189, 6.629, 23.449], [4.688, 1.38, 23.456], [9.893, 6.92, 19.41], [2.936, 4.139, 21.69], [8.104, 7.91, 19.544], [4.82, 0.175, 19.7], [9.938, 4.134, 21.686], [6.437, 2.67, 23.082], [9.938, 7.919, 23.08], [1.232, 8.016, 19.558], [1.187, 6.628, 23.453], [4.688, 0.008, 21.983], [2.931, 6.666, 21.495], [1.174, 5.651, 16.254], [1.188, 1.38, 23.454], [3.005, 5.329, 18.063], [8.235, 4.219, 18.058], [1.138, 9.567, 18.216], [2.939, 1.418, 21.501], [8.234, 2.787, 19.58], [9.963, 1.657, 19.33], [2.937, 2.672, 23.083], [7.775, 4.3, 15.822], [7.588, 1.77, 14.853], [4.504, 3.971, 17.275], [6.438, 4.138, 21.691], [6.438, 6.663, 21.497], [6.558, 1.471, 19.209], [8.208, 5.438, 19.835], [1.089, 5.492, 19.744], [8.218, 0.18, 19.675], [8.188, 0.005, 21.981], [1.186, 5.257, 21.979], [5.331, 2.951, 15.724], [9.976, 3.114, 17.574], [8.187, 1.379, 23.451], [1.188, 0.007, 21.982], [3.514, 7.907, 18.059], [8.189, 5.254, 21.979], [9.94, 6.663, 21.497], [6.437, 7.92, 23.079], [2.938, 9.391, 21.692], [6.479, 0.081, 17.624], [5.688, 6.884, 12.688], [10.214, 7.411, 16.005], [7.246, 2.468, 17.397], [5.77, 0.408, 13.99], [3.554, 6.061, 12.641], [4.488, 5.575, 15.937], [2.06, 1.893, 12.41], [2.998, 1.686, 19.263], [9.792, 1.664, 15.664], [2.625, 9.18, 14.617], [8.057, 4.641, 12.142], [4.923, 2.747, 18.884], [2.667, 3.031, 17.293], [10.147, 0.397, 17.673], [1.56, 8.479, 16.434], [6.553, 6.508, 15.111], [7.898, 7.448, 11.65]]}, "run_times": ["melt and quench of 2 cells with the learned potential PET-MAD, 64 runs (162 atoms): 1,963 to 6,374 s each on 4 vCPUs (AMD EPYC, Intel Xeon).", "r²SCAN relaxation, 128 runs (162 atoms): 132 to 959 s each on 16 vCPUs (AMD EPYC, Intel Xeon).", "HSE06 single point, 4 runs (162 atoms): 443 to 1,154 s each on 16 vCPUs (AMD EPYC, Intel Xeon)."]}